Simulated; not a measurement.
{"formula": "Sc2Pt2Ag", "space_group": "P4/mbm", "property": "optical response and colour of a metal", "method": {"name": "r²SCAN", "program": "dft", "known_error": "In our tests on 21 metals, its reflectance near 633 nm missed the measured one by 4 percentage points in the median, but by 19 to 28 in copper, TiN and AuAl₂, and in an earlier test by 38 in VN."}, "notes": ["The spectrum is that of independent particles, without local fields or spin–orbit coupling. The free electrons' damping isn't calculated, but taken as 0.1 eV. The transitions between bands are smeared by 0.1 eV, and their lifetimes, which would smooth peaks and dips, are left out.", "A reflectance is a flat surface's at normal incidence, and the colour is that of its mirror reflection in daylight. They and ε are means over polarisations. The film is free-standing and has that mean ε, and the sunlight is AM1.5G. The sphere is far smaller than the wavelength, and a value for a range is a mean over photon energy.", "r²SCAN puts the filled d bands of Ag too high, so any transitions from them begin too low, in a true metal by some tenths of an eV.", "The lowest plasmon is taken as the first energy at which ε₁ rises through zero with an ε₂ under 2, or under 5 if that zero is sharp. The strongest peak of energy loss can lie far higher. Over 8 eV ε₁ often grazes zero, so the plasmon can be many eV wide, and another zero could have counted. Its energy hasn't been tested against measurement."], "values": {"unscreened_plasma_energy_of_free_electrons_eV": 4.52, "least_unscreened_plasma_energy_over_polarisations_eV": 4.05, "polarisation_of_plasmon_and_onset": "along c", "lowest_plasmon_eV": 9.88, "interband_onset_eV": null, "reflectance_percent": {"450 nm": 44, "550 nm": 48, "633 nm": 60, "650 nm": 62}, "permittivity_at_633_nm": {"ε1": -7.5, "ε2": 11}, "interband_ε2": {"0.5 eV": 84, "0.75 eV": 49, "1 eV": 40, "1.25 eV": 25, "1.5 eV": 19, "2 eV": 9.7, "3 eV": 12, "5 eV": 8.9}, "plasmonic_quality_−ε1/ε2_at_633_nm": 0.68, "colour_CIELAB": {"L*": 75, "a*": 4, "b*": 4, "C*": 6}, "sunlight_absorbed_by_an_opaque_piece_percent": 38, "daylight_through_a_10_nm_film_percent": 38, "width_of_hyperbolic_range_eV": 0.0, "absorption_of_a_small_sphere_in_water_um2_per_um3": {"400 to 700 nm": 21, "700 to 1350 nm": 5.6}, "mean_interband_ε2_from_800_to_2500_nm": 39}, "structure": {"cell": {"a": 7.468, "c": 3.32}, "sites": [["Sc", "4g", 0.1627, 0.6627, 0], ["Pt", "4h", 0.3647, 0.8647, 0.5], ["Ag", "2b", 0, 0, 0.5]], "relaxed_in": "r²SCAN", "starting_structure": "a calculated one from the Alexandria database"}, "ground_state": {"method": "r²SCAN", "program": "dft", "energy_above_hull_meV_per_atom": 54, "magnetic_order": "none"}, "notes_on_the_results": {"notes": ["The free electrons' plasma energy is 4.52 eV (4.1 across c and 5.3 along c). The plasmon is given for light polarised along c, where the crystal conducts best. That polarisation's ε₁ first rises through zero at 3.07 eV, but with an ε₂ of 8.3 that is too damped to count as a plasmon. The lowest zero that is sharp, or has little loss, is the plasmon at 9.88 eV.", "Up to 8 eV, the mean ε₂ of the transitions between bands has a local peak of 11 at 4.5 eV. For light polarised along c, the ε₂ of the transitions between bands is already over 1 at 0.3 eV, the lowest energy that is looked at, so no onset is given. A clear window, in which it stays under 1 just above the plasmon, is looked for only where the plasmon lies under 5 eV.", "At 633 nm, by axis, ε is −5.1 + 9.8i across c and −12 + 13i along c. Depending on the polarisation, it reflects 56% across c and 70% along c, a contrast of 14 points.", "Between 0.5 and 5 eV, a small sphere of it in water absorbs with its most prominent peak at 2.04 eV, where its cross-section for each volume is 22 μm² per μm³ and ε is −2.0 + 8.2i for the polarisation that absorbs most. By 5 eV that cross-section has risen further, to 56. The sphere's plasmon needs ε₁ near −3.5 and a small ε₂.", "From 2.10 eV to 2.97 eV, ε₁ is negative for one polarisation and positive for another, and that is the widest of several such stretches. But to count as hyperbolic it has to be larger in size than ε₂ in both, and no such range is 0.05 eV wide. Within that stretch it comes nearest at 2.20 eV, where ε is 2.4 + 11i across c and −7.9 + 11i along c."]}, "run_times": {"this_property": ["r²SCAN single point with independent-particle optics (10 atoms, 288 k-points, 144-point k-mesh for the optics, 174 bands, k·p interpolation between the k-points): 74 s on 4 vCPUs (AMD EPYC)."]}}